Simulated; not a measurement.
{"formula": "Sr3GeSe4", "space_group": "Pmn2_1", "property": "electronic permittivity and Born charges", "method": {"name": "HSE06 perturbation theory, with the ions held, on the structure from r²SCAN+rVV10", "program": "dft", "known_error": "In our tests of HSE06 on 19 crystals without moments, the electronic permittivity was typically 2% from the measured one, and at worst 35% too low."}, "notes": ["The indices and the reflectance, at normal incidence, hold well below the gap and above the vibrations, and the polarisability is by Clausius and Mossotti's relation. A single permittivity is a mean over directions, and the single index and the reflectance follow from the mean electronic permittivity. The principal indices are listed lowest first, and the birefringence is their spread.", "Tensors have x along a and y in the plane of a and b, and a Born tensor is that of the atom at its site's listed position, with a row for each direction of the field. An element's sites are numbered in the structure's order.", "The structure's stability wasn't tested in HSE06.", "The remaining notes are on the crystal's structure and ground state.", "The gap in r²SCAN+rVV10 is typically 20 to 30% too narrow, by our tests."], "caution": "Some of these results are doubtful; see the notes after them.", "structure": {"cell": {"a": 12.284, "b": 6.188, "c": 6.188}, "sites": [["Sr", "2a", 0, 0.2453, 0], ["Sr", "4b", 0.2499, 0.2488, 0.499], ["Ge", "2a", 0, 0.7816, 0.4642], ["Se", "2a", 0, 0.1922, 0.4971], ["Se", "2a", 0, 0.7484, 0.0538], ["Se", "4b", 0.2456, 0.7493, 0.4976]], "relaxed_in": "r²SCAN+rVV10", "starting_structure": "a calculated one from the Alexandria database"}, "values": {"electronic_permittivity": 5.68, "refractive_index": 2.38, "principal_refractive_indices": [2.349, 2.357, 2.44], "birefringence": 0.091, "reflectance_below_the_gap": 0.167, "electronic_polarisability_Å3_per_formula_unit": 34.2, "electronic_permittivity_tensor": [[5.96, 0, 0], [0, 5.52, 0], [0, 0, 5.55]], "born_charges_e": [{"site": "Sr1", "mean": 2.47, "tensor": [[2.72, 0, 0], [0, 2.35, -0.04], [0, -0.05, 2.36]]}, {"site": "Sr2", "mean": 2.3, "tensor": [[2.13, 0.04, 0.07], [0.24, 2.37, 0.01], [0.36, 0, 2.38]]}, {"site": "Ge", "mean": 2.59, "tensor": [[3.4, 0, 0], [0, 2.14, 0.54], [0, 0.52, 2.23]]}, {"site": "Se1", "mean": -2.27, "tensor": [[-2.0, 0, 0], [0, -2.94, -0.18], [0, -0.28, -1.88]]}, {"site": "Se2", "mean": -2.29, "tensor": [[-2.0, 0, 0], [0, -1.87, -0.29], [0, -0.18, -3.0]]}, {"site": "Se3", "mean": -2.55, "tensor": [[-3.2, 0.06, -0.09], [0.15, -2.22, 0], [-0.3, 0, -2.23]]}]}, "ground_state": {"method": "r²SCAN+rVV10", "program": "dft", "energy_above_hull_meV_per_atom": 49, "magnetic_order": "none"}, "notes_on_the_results": {"notes": ["Those differ slightly, which adds to the error of any difference between the runs, and can by itself fail a check.", "The field's k-mesh was a little too coarse. So HSE06's response is corrected by two thirds of the change that r²SCAN shows from that mesh to a converged one, since HSE06's electronic permittivity changed by about that share in our tests. Uncorrected, the mean electronic permittivity is 5.54."]}, "run_times": {"this_property": ["HSE06 single point (16 atoms, 8 k-points): 28 s on 16 vCPUs (Intel Xeon).", "HSE06 DFPT permittivity and Born charges with their ground state (16 atoms, 8 k-points): 13 min on 16 vCPUs (AMD EPYC).", "r²SCAN DFPT permittivity and Born charges with their ground state (16 atoms, 8 k-points): 5.3 min on 4 vCPUs (Intel Xeon).", "r²SCAN DFPT permittivity and Born charges with their ground state (16 atoms, 36 k-points, 108-point k-mesh for the density and further k-points of its own for the field's response): 3.1 min on 16 vCPUs (Intel Xeon).", "Together these used 4.6 vCPU-hours."]}}